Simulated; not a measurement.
{"formula": "Ba2CdNpO6", "space_group": "P2_1/c", "property": "band gap", "method": {"name": "HSE06, without phonons or spin–orbit coupling", "program": "dft", "known_error": "We have no test on such magnets, and in our tests on four magnetic dioxides of actinides HSE06 missed the measured gap by 0.3 eV on average."}, "notes": ["Spin–orbit coupling, which is left out, splits a partly filled f shell, and may change this gap markedly.", "Coordinates of k are in the reciprocal axes of the conventional cell.", "The remaining notes are on the crystal's structure and ground state.", "A partly filled 5f shell has several states in r²SCAN, and a calculation can end in one that is up to 0.1 eV per atom above the lowest, with another gap and another ranking of the magnetic orders.", "The ground state's moments on neptunium are the spins alone, without the orbital moments that spin–orbit coupling brings. The real moments on neptunium, and their order, may be quite different, or they may vanish.", "r²SCAN puts the filled 5f levels of neptunium too high and the empty ones too low, so the real gap may be much wider than r²SCAN's, as it was by 1.5 to 2 eV in our tests of three dioxides.", "r²SCAN can choose the wrong magnetic order, or give one to a crystal that really has none."], "values": {"band_gap_eV": 3.68, "gap_type": "direct", "valence_top_at": "zone-boundary point k = (0, 0.5, 0.5)", "conduction_bottom_at": "zone-boundary point k = (0, 0.5, 0.5)", "least_direct_gap_eV": 3.68, "band_gap_with_spin_orbit_eV": null}, "structure": {"cell": {"a": 6.121, "b": 6.059, "c": 10.522, "beta": 125.47}, "sites": [["Ba", "4e", 0.2531, 0.0111, 0.7494], ["Cd", "2a", 0, 0, 0], ["Np", "2d", 0.5, 0, 0.5], ["O", "4e", 0.2016, 0.0061, 0.2636], ["O", "4e", 0.2812, 0.7226, 0.0323], ["O", "4e", 0.3133, 0.2463, 0.0336]], "relaxed_in": "r²SCAN", "starting_structure": "a calculated one from the Alexandria database"}, "ground_state": {"method": "r²SCAN", "program": "dft", "energy_above_hull_meV_per_atom": 0, "band_gap_eV": 2.3, "band_gap_with_spin_orbit_eV": 1.93, "magnetic_order": "antiferromagnetic"}, "notes_on_the_results": {"notes": ["HSE06 with spin–orbit coupling isn't set up here for magnets. The change that the coupling makes in r²SCAN would leave a gap of 3.31 eV, but what it does to this partly filled shell there needn't hold in HSE06."]}, "run_times": {"this_property": ["HSE06 single point with band energies, 2 runs (20 atoms, 24 k-points, bands at 4 k-points, spin-polarised): 7.7 to 9.2 min each on 16 vCPUs (Intel Xeon).", "PBEsol+U single point, 2 runs (20 atoms, 8 k-points, spin-polarised): 15 to 25 s each on 4 vCPUs (Intel Xeon).", "PBEsol+U search for the lowest filling of the orbitals (20 atoms, 8 k-points, spin-polarised, light settings): 14 s on 4 vCPUs (Intel Xeon).", "Together these used 4.6 vCPU-hours."]}}